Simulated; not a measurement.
{"formula": "HfPd5", "space_group": "C2/m", "property": "plasma frequency and Fermi velocity", "method": {"name": "r²SCAN", "program": "The DFT code and BoltzTraP2 26.3.1", "known_error": "In our tests on 28 metals, its plasma frequencies missed the measured ones by 13% in the median and were mostly too high, most of all in the magnets Fe and FeSn, at 1.7 and 2.6 times the measured."}, "notes": ["BoltzTraP2 interpolated the bands from 1690 irreducible k-points. The sums over the Fermi surface are at 300 K, without spin–orbit coupling. The plasma frequency is Drude's, unscreened. All electrons are taken to have one mean free path λ, which isn't calculated. Correlations that make electrons heavier are left out."], "structure": {"cell": {"a": 8.86, "b": 3.954, "c": 5.604, "beta": 107.98}, "sites": [["Hf", "2a", 0, 0, 0], ["Pd", "2c", 0, 0, 0.5], ["Pd", "4i", 0.3349, 0, 0.1709], ["Pd", "4i", 0.3346, 0, 0.6724]], "relaxed_in": "r²SCAN", "starting_structure": "a calculated one from the Alexandria database"}, "values": {"plasma_frequency_eV": 4.32, "rms_fermi_velocity_1e5_m_per_s": 5.7, "resistivity_times_mean_free_path_1e-16_ohm_m2": 16.4, "lowest_plasma_frequency_eV": 3.64, "highest_plasma_frequency_eV": 5.07, "resistivity_times_mean_free_path_along_best_axis_1e-16_ohm_m2": 12.5, "resistivity_times_mean_free_path_along_worst_axis_1e-16_ohm_m2": 22.2}, "ground_state": {"method": "r²SCAN", "program": "dft", "energy_above_hull_meV_per_atom": 21, "magnetic_order": "none"}, "notes_on_the_results": {"notes": ["The plasma frequency is 5.07 eV at 21° from [10−1], 4.12 at 6° from [101] and 3.64 along b, with a root mean square of 4.32. On their own k-mesh, these sums have 0.34 states per eV and atom at the Fermi level.", "The resistivity times λ is 12.5 × 10⁻¹⁶ Ω m² at 10° from [10−1], 17.1 at 16° from [101] and 22.2 along b, with a harmonic mean of 16.4.", "The remaining notes are on the crystal's structure and ground state.", "The crystal lies 21 meV per atom above another structure of this formula, one from the Materials Project in space group Cmmm."]}, "run_times": {"this_property": ["r²SCAN single point with band energies, 6 runs (6 atoms, 480 k-points): from 11 s (bands at 320 k-points) to 31 s (bands at 262 k-points) on 16 vCPUs, summing to 1.7 min.", "BoltzTraP2, band interpolation and Boltzmann transport, 3 runs (6 atoms, 4 bands): from 7 s (262 irreducible k-points) to 20 s (1,690 irreducible k-points) on 4 vCPUs (AMD EPYC), summing to 34 s.", "Together these used 30 vCPU-minutes."]}}